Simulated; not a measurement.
{"formula": "Cr5Rh6Zn", "space_group": "Immm", "property": "Bader charges", "method": {"name": "r²SCAN, with Bader's analysis of the density", "program": "our DFT code", "known_error": "In our tests on over 100 crystals, our DFT code's and VASP's mean charges of an element differed by 0.01 e in the median, and by about 0.3 e at most, in perchlorates, where our DFT code's match a calculation with all the electrons."}, "notes": ["A Bader charge is not an oxidation state: in a salt it's usually smaller, and in an alloy it also counts how the atoms share the space.", "Our own script averages the atoms' charges, and gives any maximum of the density on a bond between two like atoms of a non-metal or metalloid to those atoms.", "Electrons between the atoms, as in an electride, count as an atom's unless the density has a maximum there.", "The remaining notes are on the crystal's structure and ground state.", "r²SCAN puts the magnetic metals Cr, Fe and Co too low in energy beside many of their compounds, so one that has been made can seem unstable, most of all where that element is among its competing phases.", "r²SCAN can give a metal moments that are too large, or that the real one lacks, and can choose the wrong order.", "r²SCAN's large moments on Cr made several metals' volumes over 5% too large in our tests."], "values": {"mean_charges_e": {"Cr": 0.85, "Rh": -0.75, "Zn": 0.29}, "mean_basin_volumes_Å3": {"Cr": 10.3, "Rh": 16.7, "Zn": 11.0}}, "structure": {"cell": {"a": 3.883, "b": 7.18, "c": 11.67}, "sites": [["Cr", "2a", 0, 0, 0], ["Cr", "4i", 0, 0, 0.3283], ["Cr", "4j", 0.5, 0, 0.1634], ["Rh", "4h", 0, 0.2435, 0.5], ["Rh", "8l", 0, 0.2527, 0.1662], ["Zn", "2d", 0.5, 0, 0.5]], "relaxed_in": "r²SCAN", "starting_structure": "a calculated one from the Alexandria database"}, "ground_state": {"method": "r²SCAN", "program": "our DFT code", "energy_above_hull_meV_per_atom": 34, "magnetic_order": "antiferromagnetic"}, "run_times": {"this_property": ["Our DFT code, r²SCAN single point with Bader charges (24 atoms, 270 k-points, spin-polarised): 1.8 min on 16 vCPUs (Intel Xeon)."]}}